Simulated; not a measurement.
{"material": "amorphous SiO₂/largely crystalline HfO₂ with an oxide layer of 50% Sr and 50% Zr, at 10.9×10¹⁴ cations/cm²", "family": "thinner and thicker dipole layers between amorphous silica and largely crystalline hafnia", "design": {"dopant": "Zr", "codopant": "Sr", "share": 50, "cations": 12}, "added_cations_1e14_per_cm2": {"Sr": 5.44, "Zr": 5.44}, "method": "Learned potentials made this structure. NEP89 quenched the two films, and PET-MAD relaxed them, and then, with every mass set to 25 u, melted the middle of the stack at 5000 K, held it at 3200 K for 4.5 ps, cooled it to 1400 K in 9 ps and then to 100 K, and relaxed it. r²SCAN at 500 eV (PAW, Γ point, dipole correction) then relaxed it for up to 12 steps, towards 0.12 eV/Å. Atoms tagged 0 stayed where the potentials put them, and those tagged 2 moved as one body. The undoped stacks' and crystalline oxides' values were calculated beforehand in the DFT code, with the same PAW files. A threshold shift is the vacuum step of a blank, which is the same stack with a layer of HfO₂, less this stack's. The blank's layer has as many cations as this one. What HSE06 adds to the blank is taken from a blank with eight. No cell was tested for whether bonds still join the silica to the hafnia.", "check_against_measurements": "At this dose the method failed its check. With La, Al and Y, mean shifts from the blank were 0.37 V off, where predicting no shift gives 0.29, though the three came out in the measured order. From the stack with no layer, which wasn't the check's zero, they were 0.20 V off. The measured values were interpolated or scaled from other doses, and the other elements and quantities are unchecked at this one. Measured with Sr alone, in other stacks: the most negative of five caps of unknown dose (Kirsch et al., Applied Physics Letters, 2008), whose shifts were 0.25 to 0.6 V in size (Sivasubramani et al., VLSI Symposium 2007). No measured shift was compared for Zr.", "limits": "There is no silicon channel, gate metal or fixed charge, and the layer was put at the interface by hand. The potentials have no explicit long-range electrostatics. PET-MAD's energies favour large dipoles more than r²SCAN's do, so it probably exaggerates differences between layers. The slab's free faces can set its gap. The melt's height is fixed by an assumed volume for each oxide, which the added thickness mostly repeats.", "note": "This is one small glass. Its step scatters from glass to glass by 0.6 to 1.2 V, depending on the layer, so only the mean of many is a prediction. A state's shares are as the DFT code divides it among the atoms, and another division would give other shares.", "zero_of_the_shifts": "The blank only adds HfO₂ to HfO₂, which should shift nothing, yet its vacuum step lies 0.41 ± 0.05 V from that of the stack with no layer, for an unknown cause. So the zero of these shifts is unsure by about that much, and those from the blank were mostly more negative than the measured ones.", "threshold_shift_of_all_cells_V": {"mean": -0.906, "standard_error": 0.074, "cells": 127, "mean_from_the_stack_with_no_layer": -0.501}, "r2SCAN": {"vacuum_step_hafnia_less_silica_eV": -0.898, "slab_gap_eV": 4.256, "highest_filled_state_shares": {"O": 0.94, "Si": 0.01, "Hf": 0.02, "Zr": 0.01, "Sr": 0.02}, "lowest_empty_state_shares": {"O": 0.39, "Si": 0.0, "Hf": 0.58, "Zr": 0.03, "Sr": 0.0}, "threshold_shift_V": -1.126, "largest_force_left_eV_per_angstrom": 0.107, "dopants": {"Sr": {"effective_coordination_number": 5.93, "oxygen_bond_angstrom": 2.592, "share_of_its_oxygens_on_Si": 0.45, "share_of_its_oxygens_on_Hf": 0.45}, "Zr": {"effective_coordination_number": 4.52, "oxygen_bond_angstrom": 2.043, "share_of_its_oxygens_on_Si": 0.36, "share_of_its_oxygens_on_Hf": 0.44}}, "Si_O_Si_bridges": 41, "oxygens_on_one_Si": 14, "O_O_bonds": 0}, "structure_from_the_learned_potentials": {"cell_angstrom": [10.5, 10.5, 31.0], "elements": "O Si Si Si O O O Si O O O O O O O Si O O Si Si O O Si O O Si O O Si O Si O Si O Si O O O Si O O O O O Si Si O O O Si O O O O Si O O Si O O O O O Si O Si O Si Si Si O O O O O Hf O Hf O O Hf Hf Hf Hf Hf O O O Hf O O O O Hf O Hf O O O O O O O O O O O O O Hf O Hf Hf O Hf Hf O O O O Hf Hf O O O Hf O O Hf O Hf Hf Hf O O O Hf O O O O Hf O O O O O Zr O O O Sr O O O Sr Sr O Sr O O Zr Sr O O Zr Zr O O Sr Zr O O Zr", "tags": "111010100110101011000100100011101000011111101111011010101000010100111010111121111111212121222221221212221222122122211111211122211122221122122121111111111111111111111111111111", "positions_angstrom": [[5.226, 8.807, 17.434], [5.703, 9.651, 10.3], [2.46, 6.451, 16.77], [6.634, 8.382, 7.713], [7.622, 10.283, 13.859], [3.826, 2.789, 9.028], [8.589, 8.101, 12.633], [9.465, 2.589, 8.481], [0.504, 2.255, 8.017], [9.765, 0.36, 15.515], [3.17, 7.875, 12.253], [0.215, 10.23, 7.975], [4.436, 8.64, 10.142], [9.564, 5.928, 6.294], [9.841, 0.997, 12.167], [0.152, 10.073, 6.339], [0.206, 3.322, 12.087], [6.97, 5.362, 11.625], [8.408, 1.641, 6.044], [4.251, 2.934, 7.489], [5.741, 6.997, 7.715], [1.68, 10.244, 12.486], [5.97, 5.375, 7.636], [7.142, 5.053, 6.572], [8.1, 3.095, 12.433], [5.689, 0.572, 6.306], [8.088, 7.968, 7.17], [10.138, 7.206, 8.604], [0.494, 0.099, 11.453], [4.471, 5.976, 10.693], [5.816, 4.93, 10.59], [8.391, 1.663, 7.679], [4.43, 2.203, 10.446], [6.766, 9.087, 9.156], [2.854, 0.858, 6.352], [1.548, 0.157, 5.68], [4.211, 0.313, 5.636], [1.159, 0.869, 10.194], [0.692, 6.541, 9.711], [10.004, 6.89, 15.536], [5.428, 3.391, 10.977], [1.153, 4.991, 9.674], [3.168, 2.377, 11.445], [4.683, 4.481, 7.189], [7.233, 8.917, 13.028], [2.177, 8.807, 13.19], [6.301, 8.036, 13.973], [9.208, 2.415, 10.064], [3.076, 2.492, 6.427], [7.634, 4.61, 12.968], [10.312, 6.657, 11.097], [6.43, 4.784, 9.072], [2.158, 7.319, 9.883], [9.149, 4.119, 8.085], [9.38, 2.498, 11.676], [2.651, 0.53, 7.962], [2.852, 9.312, 14.519], [9.586, 7.378, 7.071], [9.504, 0.503, 5.646], [8.792, 3.213, 5.646], [6.974, 1.133, 5.456], [5.139, 0.721, 10.268], [6.045, 9.573, 6.801], [8.198, 0.1, 15.378], [5.433, 1.809, 7.343], [8.686, 4.574, 6.591], [10.305, 9.223, 10.997], [10.049, 7.966, 11.99], [3.562, 7.411, 10.735], [1.196, 0.878, 8.596], [0.718, 7.94, 13.173], [10.424, 8.464, 6.174], [4.972, 2.586, 21.86], [3.076, 8.043, 19.72], [3.033, 0.128, 20.229], [8.416, 6.552, 19.956], [10.199, 1.253, 23.729], [3.234, 4.066, 21.355], [3.692, 5.403, 17.028], [8.545, 2.586, 21.841], [4.895, 1.264, 20.293], [10.23, 4.021, 21.404], [10.07, 9.067, 21.423], [6.546, 9.114, 21.434], [6.699, 5.032, 25.118], [10.213, 5.284, 19.631], [4.95, 8.984, 25.482], [10.246, 7.896, 19.817], [4.95, 7.616, 24.012], [6.772, 7.84, 19.883], [3.195, 3.782, 23.532], [6.699, 6.5, 23.723], [10.202, 3.781, 23.535], [10.198, 5.031, 25.12], [3.197, 1.252, 23.726], [8.716, 1.296, 20.237], [4.946, 3.735, 25.482], [1.452, 8.981, 25.484], [7.804, 9.251, 16.236], [10.198, 6.5, 23.727], [1.47, 2.635, 21.689], [1.451, 3.734, 25.494], [1.448, 0.924, 25.544], [8.449, 0.927, 25.543], [4.944, 10.405, 21.859], [8.445, 6.179, 25.541], [6.706, 3.78, 23.534], [4.95, 0.925, 25.536], [4.919, 7.838, 21.889], [4.949, 2.366, 24.011], [6.706, 9.029, 23.529], [1.516, 1.541, 19.6], [1.448, 7.616, 24.009], [1.448, 6.177, 25.541], [8.45, 7.618, 24.01], [1.434, 6.539, 20.042], [5.022, 5.023, 21.32], [8.518, 5.131, 21.619], [8.696, 3.602, 17.415], [1.461, 8.109, 21.809], [10.199, 10.278, 25.115], [3.374, 9.05, 21.501], [2.897, 5.246, 19.739], [6.537, 4.67, 14.134], [3.201, 6.501, 23.727], [6.701, 10.281, 25.114], [10.201, 9.03, 23.528], [8.286, 10.261, 21.414], [6.756, 4.023, 21.283], [8.454, 7.794, 21.823], [1.448, 2.368, 24.018], [8.451, 2.37, 24.016], [3.198, 10.277, 25.113], [8.454, 3.735, 25.493], [1.563, 2.833, 17.911], [5.617, 3.536, 17.441], [3.198, 5.03, 25.118], [6.702, 1.252, 23.724], [1.612, 0.086, 18.072], [4.951, 6.178, 25.544], [8.452, 8.984, 25.485], [7.056, 9.104, 18.172], [3.198, 9.029, 23.527], [0.092, 0.278, 20.476], [10.185, 2.703, 19.681], [6.008, 10.153, 19.684], [6.459, 9.472, 11.708], [0.375, 5.659, 14.382], [4.336, 1.032, 18.021], [6.785, 2.332, 19.846], [8.157, 0.501, 18.441], [4.988, 6.208, 19.072], [8.99, 5.342, 13.5], [0.388, 4.096, 15.689], [8.247, 7.399, 18.008], [10.42, 8.724, 17.047], [4.099, 4.789, 14.434], [7.154, 1.253, 15.928], [5.095, 9.813, 15.156], [7.093, 5.099, 19.577], [2.195, 6.296, 15.187], [3.337, 9.567, 18.258], [7.661, 6.577, 15.504], [1.349, 5.298, 21.676], [3.348, 2.648, 15.568], [1.872, 3.962, 11.284], [7.192, 2.392, 17.593], [3.372, 2.663, 19.795], [1.191, 6.056, 17.784], [1.129, 1.734, 14.935], [0.083, 4.188, 17.732], [2.141, 4.994, 12.849], [2.58, 8.051, 17.117], [3.698, 2.968, 17.419]]}, "structure_after_r2SCAN": {"cell_angstrom": [10.5, 10.5, 31.0], "elements": "O Si Si Si O O O Si O O O O O O O Si O O Si Si O O Si O O Si O O Si O Si O Si O Si O O O Si O O O O O Si Si O O O Si O O O O Si O O Si O O O O O Si O Si O Si Si Si O O O O O Hf O Hf O O Hf Hf Hf Hf Hf O O O Hf O O O O Hf O Hf O O O O O O O O O O O O O Hf O Hf Hf O Hf Hf O O O O Hf Hf O O O Hf O O Hf O Hf Hf Hf O O O Hf O O O O Hf O O O O O Zr O O O Sr O O O Sr Sr O Sr O O Zr Sr O O Zr Zr O O Sr Zr O O Zr", "tags": "111010100110101011000100100011101000011111101111011010101000010100111010111121111111212121222221221212221222122122211111211122211122221122122121111111111111111111111111111111", "positions_angstrom": [[5.483, 8.163, 17.153], [5.688, 9.622, 10.283], [2.668, 5.718, 16.464], [6.634, 8.382, 7.713], [7.805, 10.027, 13.753], [3.826, 2.789, 9.028], [8.574, 7.888, 12.439], [9.465, 2.589, 8.481], [0.504, 2.255, 8.017], [9.955, -0.125, 15.424], [3.151, 7.829, 12.197], [0.215, 10.23, 7.975], [4.399, 8.645, 10.099], [9.564, 5.928, 6.294], [9.823, 0.847, 12.09], [0.152, 10.073, 6.339], [0.145, 3.238, 12.113], [7.002, 5.26, 11.591], [8.408, 1.641, 6.044], [4.251, 2.934, 7.489], [5.741, 6.997, 7.715], [1.706, 10.182, 12.475], [5.97, 5.375, 7.636], [7.142, 5.053, 6.572], [7.992, 2.845, 12.322], [5.689, 0.572, 6.306], [8.088, 7.968, 7.17], [10.138, 7.206, 8.604], [0.519, -0.007, 11.422], [4.536, 6.003, 10.648], [5.811, 4.92, 10.577], [8.391, 1.663, 7.679], [4.442, 2.162, 10.436], [6.766, 9.087, 9.156], [2.854, 0.858, 6.352], [1.548, 0.157, 5.68], [4.211, 0.313, 5.636], [1.17, 0.852, 10.196], [0.721, 6.46, 9.646], [10.205, 6.24, 15.345], [5.379, 3.391, 10.981], [1.128, 4.899, 9.511], [3.187, 2.243, 11.441], [4.683, 4.481, 7.189], [7.254, 8.734, 12.915], [2.157, 8.705, 13.156], [6.308, 7.879, 13.849], [9.253, 2.37, 10.048], [3.076, 2.492, 6.427], [7.601, 4.366, 12.862], [10.404, 6.528, 11.066], [6.43, 4.784, 9.072], [2.193, 7.221, 9.806], [9.149, 4.119, 8.085], [9.363, 2.351, 11.668], [2.651, 0.53, 7.962], [2.782, 9.19, 14.528], [9.586, 7.378, 7.071], [9.504, 0.503, 5.646], [8.792, 3.213, 5.646], [6.974, 1.133, 5.456], [5.177, 0.708, 10.225], [6.045, 9.573, 6.801], [8.395, -0.361, 15.28], [5.433, 1.809, 7.343], [8.686, 4.574, 6.591], [10.398, 9.098, 10.933], [10.09, 7.842, 11.934], [3.568, 7.374, 10.687], [1.196, 0.878, 8.596], [0.695, 7.901, 13.155], [10.424, 8.464, 6.174], [5.213, 1.779, 21.594], [3.354, 7.234, 19.415], [3.304, -0.678, 19.932], [8.688, 5.801, 19.658], [10.476, 0.427, 23.442], [3.493, 3.269, 21.07], [3.874, 4.637, 16.686], [8.828, 1.795, 21.574], [5.138, 0.473, 20.05], [10.501, 3.234, 21.121], [10.355, 8.257, 21.14], [6.815, 8.316, 21.16], [6.976, 4.206, 24.83], [10.482, 4.508, 19.359], [5.227, 8.158, 25.195], [10.53, 7.113, 19.524], [5.227, 6.79, 23.724], [7.006, 7.062, 19.6], [3.471, 2.956, 23.244], [6.975, 5.674, 23.436], [10.479, 2.956, 23.247], [10.475, 4.205, 24.833], [3.473, 0.427, 23.439], [9.025, 0.485, 20.002], [5.223, 2.909, 25.195], [1.728, 8.155, 25.196], [8.062, 8.707, 16.014], [10.474, 5.675, 23.44], [1.741, 1.828, 21.408], [1.728, 2.908, 25.207], [1.725, 0.098, 25.257], [8.725, 0.101, 25.256], [5.195, 9.596, 21.591], [8.722, 5.353, 25.254], [6.982, 2.954, 23.247], [5.226, 0.099, 25.249], [5.188, 7.033, 21.604], [5.226, 1.54, 23.723], [6.983, 8.203, 23.241], [1.777, 0.756, 19.298], [1.725, 6.79, 23.722], [1.724, 5.352, 25.254], [8.726, 6.792, 23.722], [1.719, 5.741, 19.745], [5.297, 4.211, 21.018], [8.802, 4.348, 21.354], [8.951, 3.014, 17.172], [1.743, 7.284, 21.522], [10.476, 9.452, 24.827], [3.644, 8.23, 21.21], [3.169, 4.426, 19.425], [6.509, 4.383, 14.025], [3.477, 5.676, 23.44], [6.978, 9.455, 24.826], [10.478, 8.204, 23.24], [8.576, 9.439, 21.148], [7.045, 3.247, 21.028], [8.734, 6.982, 21.521], [1.725, 1.543, 23.731], [8.728, 1.544, 23.729], [3.475, 9.451, 24.826], [8.731, 2.91, 25.206], [1.826, 2.073, 17.577], [5.823, 2.945, 17.441], [3.474, 4.204, 24.831], [6.979, 0.426, 23.436], [1.865, -0.662, 17.772], [5.227, 5.352, 25.257], [8.729, 8.158, 25.197], [7.298, 8.433, 17.923], [3.475, 8.203, 23.239], [0.388, -0.524, 20.218], [10.457, 1.911, 19.392], [6.306, 9.422, 19.449], [6.433, 9.429, 11.685], [0.461, 5.006, 14.132], [4.567, 0.295, 17.693], [7.056, 1.568, 19.651], [8.433, -0.202, 18.217], [5.284, 5.369, 18.744], [8.974, 5.038, 13.369], [0.626, 3.429, 15.4], [8.502, 6.752, 17.735], [10.644, 8.09, 16.795], [4.145, 4.075, 14.072], [7.302, 0.717, 15.894], [5.174, 9.761, 15.088], [7.412, 4.304, 19.298], [2.331, 5.604, 14.897], [3.592, 8.78, 17.965], [7.77, 6.282, 15.226], [1.638, 4.491, 21.385], [3.798, 1.863, 15.326], [1.77, 3.72, 11.052], [7.442, 1.863, 17.53], [3.615, 1.862, 19.512], [1.448, 5.325, 17.528], [1.484, 0.954, 14.998], [0.348, 3.471, 17.44], [2.164, 4.826, 12.479], [2.841, 7.308, 16.806], [3.96, 2.29, 17.199]]}, "run_times": ["melt and quench of 2 cells with the learned potential PET-MAD, 64 runs (174 atoms): 2,868 to 5,263 s each on 4 vCPUs (AMD EPYC, Intel Xeon).", "r²SCAN relaxation, 127 runs (174 atoms): 126 to 1,047 s each on 16 vCPUs (AMD EPYC, Intel Xeon).", "HSE06 single point, 4 runs (174 atoms): 421 to 773 s each on 16 vCPUs (AMD EPYC)."]}